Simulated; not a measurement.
{"formula": "Sr2NiScPO3", "space_group": "P4/nmm", "property": "surface energy and work function", "of": {"face": "(0 0 1)", "termination": "O, with Sr at 0.30 Å beneath it as cut"}, "method": {"name": "r²SCAN on a slab", "program": "dft", "known_error": "In our r²SCAN tests, work functions were 0.2 eV too low on average and up to 0.7 (37 faces of 16 crystals), and five elements' mean surface energies within 21% of measurement; compounds' are untested."}, "notes": ["The surface stress is rough: in our test on one face of a metal, it went from 0.8 to 1.9 N/m with the mesh and the thickness.", "The cut breaks 12.3 Sr–O (2.41 Å) bonds per nm², for the two new faces together.", "The slab is bare and stoichiometric. A learned potential (PET-OMat) chose its cut and starting positions, from which r²SCAN relaxed it. A reconstruction may have been missed, and no other thickness was tried."], "structure": {"origin_choice": 2, "cell": {"a": 4.032, "c": 15.245}, "sites": [["Sr", "2c", 0.25, 0.25, 0.1766], ["Sr", "2c", 0.25, 0.25, 0.4111], ["Ni", "2a", 0.75, 0.25, 0], ["Sc", "2c", 0.25, 0.25, 0.699], ["P", "2c", 0.25, 0.25, 0.9333], ["O", "2c", 0.25, 0.25, 0.5691], ["O", "4f", 0.75, 0.25, 0.2789]], "relaxed_in": "r²SCAN", "starting_structure": "a calculated one from the Open Quantum Materials Database", "slab": {"atoms": 16, "thickness_A": 15.2, "surface_cell": {"a": 4.03, "b": 4.03, "gamma": 90.0}}}, "values": {"surface_energy_J_per_m2": 0.91, "work_function_eV": 2.34, "tensile_surface_stress_averaged_over_directions_N_per_m": 1.6, "outer_atoms_move_out_from_slab_middle_A": {"O": -0.02}}, "ground_state": {"method": "r²SCAN", "program": "dft", "energy_above_hull_meV_per_atom": 0, "magnetic_order": "none"}, "run_times": {"this_property": ["The learned potential PET-OMat, first guess at the structure, which DFT may not use (16 atoms): 10 s on 4 vCPUs (Intel Xeon).", "The learned potential PET-OMat, screening and relaxations of candidate slabs, 3 runs (at most 112 atoms): from 30 s (1 face) to 5.3 min (15 faces) on 16 vCPUs (AMD EPYC), summing to 6.7 min.", "r²SCAN relaxation in a fixed cell (16 atoms, 81 k-points, cell with vacuum, 3 steps): 39 s on 4 vCPUs (Intel Xeon Platinum 8259CL).", "r²SCAN relaxation in a fixed cell, 2 runs (cell with vacuum): 80 s (64 atoms, 21 k-points, 5 steps) and 1.7 min (48 atoms, 27 k-points, 8 steps) on 16 vCPUs (Intel Xeon).", "r²SCAN single point, 4 runs (16 atoms): from 34 s (196 k-points, cell with vacuum) to 5.2 min (920 k-points) on 4 vCPUs (Intel Xeon), summing to 9.2 min.", "r²SCAN single point, 2 runs (cell with vacuum): 72 s (48 atoms, 56 k-points) and 1.8 min (64 atoms, 40 k-points) on 16 vCPUs (Intel Xeon).", "Together these used 4.0 vCPU-hours.", "These runs were for 3 cuts of its faces together."]}}